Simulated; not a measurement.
{"formula": "Ti2Rh2SbAs", "space_group": "Pm", "property": "electric field gradients and quadrupole couplings", "method": {"name": "r²SCAN", "program": "dft", "known_error": "In our tests on 74 crystals, 83 quadrupole couplings of various elements lay typically 10% from the measured ones, and within 25% four times in five, though small ones can be far off."}, "notes": ["The gradients are for atoms at rest. Vzz is the tensor's principal value of largest size. A coupling is the size of eQVzz/h, for the isotope's tabulated quadrupole moment Q (Stone, IAEA, INDC(NDS)-0833, 2021). A site's number counts its element's sites in the structure's order.", "Spin–orbit coupling is left out, which can move the gradients at and beside Sb. In our tests it moved some heavy elements' by next to nothing, and Bi's in Bi₂Se₃ by over half."], "caution": "Some of these results are doubtful; see the notes after them.", "values": {"sites": {"Ti1": {"Vzz_1e21_V_per_m2": -0.41, "asymmetry": 0.97, "isotope": "49Ti", "quadrupole_coupling_size_MHz": 2.47, "highest_NQR_line_MHz": 0.476}, "Ti2": {"Vzz_1e21_V_per_m2": -0.55, "asymmetry": 0.71, "isotope": "49Ti", "quadrupole_coupling_size_MHz": 3.26, "highest_NQR_line_MHz": 0.661}, "Ti3": {"Vzz_1e21_V_per_m2": 0.63, "asymmetry": 0.28, "isotope": "49Ti", "quadrupole_coupling_size_MHz": 3.78, "highest_NQR_line_MHz": 0.804}, "Ti4": {"Vzz_1e21_V_per_m2": -1.01, "asymmetry": 0.41, "isotope": "49Ti", "quadrupole_coupling_size_MHz": 6.03, "highest_NQR_line_MHz": 1.27}, "Ti5": {"Vzz_1e21_V_per_m2": 1.14, "asymmetry": 0.05, "isotope": "49Ti", "quadrupole_coupling_size_MHz": 6.83, "highest_NQR_line_MHz": 1.46}, "Ti6": {"Vzz_1e21_V_per_m2": 0.69, "asymmetry": 0.03, "isotope": "49Ti", "quadrupole_coupling_size_MHz": 4.15, "highest_NQR_line_MHz": 0.889}, "Ti7": {"Vzz_1e21_V_per_m2": 0.55, "asymmetry": 0.96, "isotope": "49Ti", "quadrupole_coupling_size_MHz": 3.31, "highest_NQR_line_MHz": 0.638}, "Ti8": {"Vzz_1e21_V_per_m2": 1.05, "asymmetry": 0.22, "isotope": "49Ti", "quadrupole_coupling_size_MHz": 6.28, "highest_NQR_line_MHz": 1.34}, "Rh1": {"Vzz_1e21_V_per_m2": -0.5, "asymmetry": 0.79}, "Rh2": {"Vzz_1e21_V_per_m2": 0.88, "asymmetry": 0.29}, "Rh3": {"Vzz_1e21_V_per_m2": -0.83, "asymmetry": 0.8}, "Rh4": {"Vzz_1e21_V_per_m2": -0.29, "asymmetry": 0.55}, "Rh5": {"Vzz_1e21_V_per_m2": -0.3, "asymmetry": 0.76}, "Rh6": {"Vzz_1e21_V_per_m2": 0.31, "asymmetry": 0.39}, "Rh7": {"Vzz_1e21_V_per_m2": -1.19, "asymmetry": 0.03}, "Rh8": {"Vzz_1e21_V_per_m2": -1.15, "asymmetry": 0.57}, "Sb1": {"Vzz_1e21_V_per_m2": -0.82, "asymmetry": 0.45, "isotope": "121Sb", "quadrupole_coupling_size_MHz": 10.8, "highest_NQR_line_MHz": 3.13}, "Sb2": {"Vzz_1e21_V_per_m2": 2.08, "asymmetry": 0.82, "isotope": "121Sb", "quadrupole_coupling_size_MHz": 27.3, "highest_NQR_line_MHz": 7.44}, "Sb3": {"Vzz_1e21_V_per_m2": 1.88, "asymmetry": 0.48, "isotope": "121Sb", "quadrupole_coupling_size_MHz": 24.7, "highest_NQR_line_MHz": 7.12}, "Sb4": {"Vzz_1e21_V_per_m2": 2.04, "asymmetry": 0.81, "isotope": "121Sb", "quadrupole_coupling_size_MHz": 26.8, "highest_NQR_line_MHz": 7.32}, "As1": {"Vzz_1e21_V_per_m2": -0.81, "asymmetry": 0.8, "Vzz_axis": "at 23° to its shortest bond (to Rh)", "isotope": "75As", "quadrupole_coupling_size_MHz": 6.1, "highest_NQR_line_MHz": 3.36}, "As2": {"Vzz_1e21_V_per_m2": -1.59, "asymmetry": 0.29, "Vzz_axis": "at 16° to its shortest bond (to Rh)", "isotope": "75As", "quadrupole_coupling_size_MHz": 11.9, "highest_NQR_line_MHz": 6.05}, "As3": {"Vzz_1e21_V_per_m2": 1.51, "asymmetry": 0.68, "Vzz_axis": "at 84° to its shortest bond (to Rh)", "isotope": "75As", "quadrupole_coupling_size_MHz": 11.3, "highest_NQR_line_MHz": 6.08}, "As4": {"Vzz_1e21_V_per_m2": 0.96, "asymmetry": 0.92, "Vzz_axis": "along b", "isotope": "75As", "quadrupole_coupling_size_MHz": 7.24, "highest_NQR_line_MHz": 4.1}}}, "structure": {"cell": {"a": 10.365, "b": 4.228, "c": 10.377, "beta": 109.5}, "sites": [["Ti", "1a", 0, 0, 0], ["Ti", "1a", 0.242, 0, 0.7521], ["Ti", "1a", 0.4932, 0, 0.4865], ["Ti", "1a", 0.7484, 0, 0.2462], ["Ti", "1b", 0.1203, 0.5, 0.363], ["Ti", "1b", 0.3678, 0.5, 0.1224], ["Ti", "1b", 0.6268, 0.5, 0.8768], ["Ti", "1b", 0.8684, 0.5, 0.6208], ["Rh", "1a", 0.2417, 0, 0.9986], ["Rh", "1a", 0.4967, 0, 0.7472], ["Rh", "1a", 0.7386, 0, 0.4892], ["Rh", "1a", 0.9984, 0, 0.2416], ["Rh", "1b", 0.1186, 0.5, 0.6287], ["Rh", "1b", 0.3684, 0.5, 0.3623], ["Rh", "1b", 0.6286, 0.5, 0.1279], ["Rh", "1b", 0.8779, 0.5, 0.8781], ["Sb", "1a", 0.4963, 0, 0.9988], ["Sb", "1a", 0.7474, 0, 0.7461], ["Sb", "1a", 0.9955, 0, 0.4949], ["Sb", "1b", 0.3691, 0.5, 0.6189], ["As", "1a", 0.2455, 0, 0.2447], ["As", "1b", 0.1212, 0.5, 0.8745], ["As", "1b", 0.6196, 0.5, 0.3692], ["As", "1b", 0.8733, 0.5, 0.1222]], "relaxed_in": "r²SCAN", "starting_structure": "a calculated one from the Open Quantum Materials Database"}, "ground_state": {"method": "r²SCAN", "program": "dft", "energy_above_hull_meV_per_atom": 18, "magnetic_order": "none"}, "notes_on_the_results": {"notes": ["By Löwdin's projections, As2's p orbital along the axis of Vzz holds 1.30 electrons, and the two across it 1.28 each on average; As3's p orbital along the axis of Vzz holds 1.28 electrons, and the two across it 1.29 each on average; As4's p orbital along the axis of Vzz holds 1.29 electrons, and the two across it 1.29 each on average. These counts move charge from anions to cations, so they compare only between sites with like neighbours, and to about 0.03 electron. In our tests an imbalance of under 0.2 electron followed the gradient poorly.", "Where the asymmetry is near 1, Vzz's sign and axis say little.", "The remaining notes are on the crystal's structure and ground state.", "Without spin–orbit coupling, a narrow gap in r²SCAN of a compound of Sb, Te, Hg or Tl can be too wide as well as too narrow."]}, "run_times": {"this_property": ["r²SCAN single point with electric field gradients (24 atoms, 100 k-points): 37 s on 16 vCPUs (AMD EPYC).", "r²SCAN single point (24 atoms, 100 k-points): 56 s on 16 vCPUs (AMD EPYC).", "Together these used 25 vCPU-minutes."]}}